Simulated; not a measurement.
{"formula": "VNi2Pt", "space_group": "I-4m2", "property": "magnetic moments under pressure", "method": {"name": "r²SCAN, from cells of slightly less and more volume with the shape and atoms relaxed, at 0 K", "program": "dft", "known_error": "In our tests of r²SCAN on three strongly magnetic metals, the net moment's fall with pressure was within 12% of the measured one in two of them, but three times too small in YFe₂, and in 29 crystals whose d ln m/d ln V was 1 or more, another meta-GGA found no magnetic order in half, and typically differed by a factor of two in the rest."}, "notes": ["The values leave out spin–orbit coupling."], "caution": "The crystal's structure or ground state is in some doubt; see the notes after the results.", "structure": {"cell": {"a": 3.623, "c": 7.438}, "sites": [["V", "2a", 0, 0, 0], ["Ni", "2b", 0, 0, 0.5], ["Ni", "2c", 0, 0.5, 0.25], ["Pt", "2d", 0, 0.5, 0.75]], "relaxed_in": "r²SCAN", "starting_structure": "a calculated one from the Alexandria database"}, "values": {"log_moment_slope_with_log_volume": 9.12, "hydrostatic_bulk_modulus_GPa": 238}, "ground_state": {"method": "r²SCAN", "program": "dft", "energy_above_hull_meV_per_atom": 0, "magnetic_order": "antiferromagnetic"}, "notes_on_the_results": {"notes": ["With 2% less and more volume (steps of 0.02 in ln V), and the shape and atoms relaxed, in the same magnetic order, the pressure changes by +5.01 and −4.50 GPa, which is a bulk modulus of 238 GPa. Each 1% of volume changes a by 0.32% and c by 0.36%.", "The integral of the spin density's size, which is 0.25 μB per atom, changes by −18.21% when squeezed and by +18.26% when stretched, so d ln m/d ln V is 9.12.", "The remaining notes are on the crystal's structure and ground state.", "Only some starts reach its moments, and DFT often gives such a metal moments that the real one lacks, so this one's may not be real."]}, "run_times": {"this_property": ["r²SCAN relaxation in a fixed cell, 8 runs (8 atoms, 960 k-points, spin-polarised, 1 step): 26 to 34 s each on 16 vCPUs (AMD EPYC), summing to 4.1 min."]}}